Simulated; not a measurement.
{"formula": "ScTi3Cu2", "space_group": "P4mm", "property": "plasma frequency and Fermi velocity", "method": {"name": "r²SCAN", "program": "The DFT code and BoltzTraP2 26.3.1", "known_error": "In our tests on 28 metals, its plasma frequencies missed the measured ones by 13% in the median and were mostly too high, most of all in the magnets Fe and FeSn, at 1.7 and 2.6 times the measured."}, "notes": ["BoltzTraP2 interpolated the bands from 1771 irreducible k-points. The sums over the Fermi surface are at 300 K, without spin–orbit coupling. The plasma frequency is Drude's, unscreened. All electrons are taken to have one mean free path λ, which isn't calculated. Correlations that make electrons heavier are left out.", "These are the figures of the magnetic order that is given, and can change much with that order.", "The remaining notes are on the crystal's structure and ground state.", "r²SCAN can give a metal moments that are too large, or that the real one lacks, and can choose the wrong order."], "caution": "The crystal's structure or ground state is in some doubt; see the notes after the results.", "values": {"plasma_frequency_eV": 3.2, "rms_fermi_velocity_1e5_m_per_s": 2.98, "resistivity_times_mean_free_path_1e-16_ohm_m2": 15.5, "lowest_plasma_frequency_eV": 1.57, "highest_plasma_frequency_eV": 3.76, "resistivity_times_mean_free_path_along_best_axis_1e-16_ohm_m2": 11.1, "resistivity_times_mean_free_path_along_worst_axis_1e-16_ohm_m2": 70.2}, "structure": {"cell": {"a": 2.982, "c": 10.94}, "sites": [["Sc", "1a", 0, 0, 0], ["Ti", "1a", 0, 0, 0.3201], ["Ti", "1b", 0.5, 0.5, 0.4868], ["Ti", "1b", 0.5, 0.5, 0.7914], ["Cu", "1a", 0, 0, 0.6375], ["Cu", "1b", 0.5, 0.5, 0.1752]], "relaxed_in": "r²SCAN", "starting_structure": "a calculated one from the Open Quantum Materials Database"}, "ground_state": {"method": "r²SCAN", "program": "dft", "energy_above_hull_meV_per_atom": 77, "magnetic_order": "antiferromagnetic", "kind_of_order_is_decided_in_this_method": false}, "notes_on_the_results": {"notes": ["The plasma frequency is 3.76 eV in the ab plane and 1.57 along c, with a root mean square of 3.20. On their own k-mesh, these sums have 0.72 states per eV and atom at the Fermi level.", "The resistivity times λ is 11.1 × 10⁻¹⁶ Ω m² in the ab plane and 70.2 along c, with a harmonic mean of 15.5.", "The remaining notes are on the crystal's structure and ground state.", "The magnetic order is undecided, since the lowest states are too close to rank with confidence."]}, "run_times": {"this_property": ["r²SCAN single point with band energies, 13 runs (12 atoms, 576 k-points, spin-polarised): from 30 s (bands at 63 k-points) to 2.2 min (bands at 320 k-points) on 16 vCPUs (AMD EPYC), summing to 16 min.", "BoltzTraP2, band interpolation and Boltzmann transport, 5 runs (12 atoms, 18 bands): from 6 s (63 irreducible k-points) to 32 s (1,771 irreducible k-points) on 4 vCPUs (AMD EPYC), summing to 62 s.", "Together these used 4.3 vCPU-hours."]}}